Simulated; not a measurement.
{"formula": "Ba4AlSb4", "space_group": "P4_2/nmc", "property": "orbital make-up of the electronic states", "method": {"name": "r²SCAN+rVV10, with Löwdin's projections of the states", "program": "our DFT code", "known_error": "In our tests on 61 crystals, our DFT code and VASP agreed within 0.05 eV on a centre and 1 point on a share nine times in ten, but another choice of orbitals often changes a share by 10 to 60% of itself, and typically moves a centre by 0.1 eV, or by 0.3 for an early metal's d and 0.7 for a metal's p."}, "notes": ["Our DFT code projects the states on free atoms' orbitals, made orthogonal by Löwdin's method, and our own script averages over energy, so counts and shares are approximate.", "A shell's centre is the mean energy of the middle 80% of its filled states, over all its element's atoms, and its marks are the means around their 10% and 90% points. Its count includes its share of the bonds, so a formally empty shell has one too.", "Energies are from the Fermi level, and states are counted down to −17 eV. A shell may have gaps between its marks, so its centre is a mean and needn't be a level. Weight in a distant band can pull a mark far out, and the centre too.", "Densities of states are of both spins, and are converged to about 5%, except beside narrow peaks and in dips. Those at the Fermi level are averaged over about 0.1 eV, so beside a steep edge they take in its tail.", "The rest of the states lies in shells that aren't named, such as most elements' outer s, or in no orbital, as between the atoms. Most metals' empty p shells aren't projected on, so their neighbours' counts and shares take in part of that weight.", "The empty d shell of Ba is projected on for the shares, and not for the counts.", "The d shell of Ba is wide enough to take in part of the neighbours' states, so its weight at the Fermi level can be too high.", "These states are calculated without spin–orbit coupling, which would split Ba 5p and Sb 5p."], "structure": {"origin_choice": 2, "cell": {"a": 9.954, "c": 7.19}, "sites": [["Ba", "8g", 0.25, 0.0158, 0.5552], ["Al", "2a", 0.75, 0.25, 0.75], ["Sb", "8g", 0.25, 0.52, 0.0474]], "relaxed_in": "r²SCAN+rVV10", "starting_structure": "a calculated one from the Alexandria database"}, "values": {"filled_shells": {"Ba 5p": {"electrons_per_atom": 6.0, "centre_eV": -13.2, "lower_mark_eV": -13.4, "upper_mark_eV": -13.0}, "Al 3p": {"electrons_per_atom": 2.2, "centre_eV": null, "lower_mark_eV": null, "upper_mark_eV": -1.5}, "Sb 5s": {"electrons_per_atom": 1.7, "centre_eV": -8.17, "lower_mark_eV": -8.9, "upper_mark_eV": -6.2}, "Sb 5p": {"electrons_per_atom": 4.5, "centre_eV": -1.08, "lower_mark_eV": -2.9, "upper_mark_eV": -0.2}}, "states_at_the_fermi_level_per_eV_per_atom": 0.68, "mean_states_per_eV_per_atom_in_ranges_from_the_fermi_level": {"−1.5 to 0 eV": 1.11, "−0.3 to 0 eV": 1.1, "0 to 0.3 eV": 0.37, "0 to 1.5 eV": 0.13}, "shares_at_the_fermi_level_percent": {"Sb 5p": 81, "Ba 5d": 15, "the rest": 3}, "states_at_the_fermi_level_per_eV_per_atom_of_its_element": {"Ba 5d": 0.24, "Al 3p": 0.009, "Sb 5s": 0.007, "Sb 5p": 1.23}}, "ground_state": {"method": "r²SCAN+rVV10", "program": "our DFT code", "energy_above_hull_meV_per_atom": 53, "magnetic_order": "none"}, "notes_on_the_results": {"notes": ["Part of Al 3p lies far down, among the s bands, which pull its lower mark down to −9.3 eV, and can pull its centre too, which comes out at −3.98 eV, so neither is given as a value.", "Within 1.5 eV of the Fermi level the density of states, per eV and atom and averaged over about 0.1 eV, is highest (1.52) at −0.35 eV. It stays above half of that from −1.43 to −0.03 eV. Unaveraged, it is under 0.002, as in a gap or a very light band, from about +0.34 to +0.89 eV."]}, "run_times": {"this_property": ["Our DFT code, r²SCAN+rVV10 single point with density of states, 2 runs (18 atoms, 80 k-points, 441-point k-mesh for the density of states): 35 to 73 s each on 16 vCPUs.", "Of these, the runs added for the analysis of the shells (methods run: r²SCAN+rVV10) used 9.3 vCPU-minutes.", "Of these, the runs added for the analysis of the Fermi level (methods run: r²SCAN+rVV10) used 19 vCPU-minutes.", "A calculation may also rest on runs that weren't added for it."]}}